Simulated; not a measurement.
{"formula": "CaCrZr2N4", "space_group": "Cmcm", "property": "relaxed structure and formation energy", "method": {"name": "r²SCAN", "program": "dft", "known_error": "On magnetic metals in our tests, it missed measured formation enthalpies by 0.08 eV per atom and volumes by 2% on average. Its competing phases and elements may have used any of our builds. Put on one zero, their energies agreed within 0.13 meV per atom in nine of ten, but about one magnetic run in fifty ended in another state."}, "notes": ["A learned potential took the relaxation's first steps, and DFT finished it. No distortion of lower symmetry was looked for, except any that an order of spins or orbitals brings, so the crystal may be unstable against one.", "The hull is built from a list of measured and predicted phases of these elements, in the same method. Most of those were relaxed by a learned potential and then loosely by DFT, which in a few left the potential's cell as it was.", "In our tests the cohesive energies of 22 transition metals missed by 0.4 eV per atom on average, and a compound carries its elements' errors in proportion.", "The states at the Fermi level are averaged over about 0.1 eV.", "A label such as N1 counts that element's sites, in the structure's order.", "Our list of phases has no other structure of this formula, so none was compared.", "r²SCAN can give a metal moments that are too large, or that the real one lacks, and can choose the wrong order."], "caution": "Some of these results are doubtful; see the notes after them.", "values": {"formation_energy_eV_per_atom": -1.454, "energy_above_hull_meV_per_atom": 139, "cohesive_energy_eV_per_atom": 5.97, "band_gap_eV": 0.0, "states_at_fermi_level_per_eV_per_atom": 0.29, "unenhanced_sommerfeld_coefficient_mJ_per_K2_per_mol_of_atoms": 0.68, "density_g_per_cm3": 5.43, "volume_Å3_per_atom": 12.63, "magnetic_order": "antiferromagnetic", "kind_of_order_is_decided_in_this_method": true, "net_moment_μB_per_formula_unit": 0.0, "dimensions_of_bonding": 3, "is_polar": false, "nearest_neighbours_Å": {"Cr–N": 1.87, "Zr–N": 2.12, "Ca–N": 2.53}, "neighbours": {"Ca": "8 N (2 at 2.53, 4 at 2.66 and 2 at 3.02 Å) and 3 Cr (1 at 2.98 and 2 at 3.06 Å)", "Cr": "4 N (2 at 1.87 and 2 at 1.92 Å) and 4 Zr at 2.86 Å [CrN₄ tetrahedron, angles 107 to 115°]", "Zr": "6 N at 2.12 to 2.41 Å, 2 Cr at 2.86 Å and 5 Zr (1 at 3.06, 2 at 3.23 and 2 at 3.26 Å) [ZrN₆ octahedron, uneven bonds, angles 80 to 100°]", "N1": "4 Zr at 2.23 Å and 2 Ca at 3.02 Å", "N2": "2 Cr at 1.92 Å (115° apart), 2 Zr at 2.41 Å and 2 Ca at 2.53 Å", "N3": "1 Cr at 1.87 Å, 3 Zr (1 at 2.12 and 2 at 2.36 Å) and 2 Ca at 2.66 Å"}, "shortest_distances_of_other_pairs_Å": {"Ca–Ca": 3.23, "Cr–Cr": 3.23, "Ca–Zr": 3.67}, "lowest_mixture_of_other_formulas": [{"formula": "CaZr2N3", "space_group": "P-3m1", "share_of_atoms": 0.75, "formation_energy_eV_per_atom": -1.836, "structure_is_from": "our own calculations"}, {"formula": "CrN", "space_group": "Fm-3m", "share_of_atoms": 0.25, "formation_energy_eV_per_atom": -0.862, "structure_is_from": "the Materials Project"}], "energy_above_that_mixture_meV_per_atom": 139}, "structure": {"cell": {"a": 3.234, "b": 11.148, "c": 11.208}, "sites": [["Ca", "4c", 0, 0.101, 0.25], ["Cr", "4c", 0, 0.8338, 0.25], ["Zr", "8f", 0, 0.3696, 0.0428], ["N", "4a", 0, 0, 0], ["N", "4c", 0, 0.4264, 0.25], ["N", "8f", 0, 0.2656, 0.616]], "relaxed_in": "r²SCAN", "before_relaxation": {"source": "a calculated one from the Alexandria database", "space_group": "Cmcm", "cell": {"a": 3.245, "b": 11.196, "c": 11.228}, "sites": [["Ca", "4c", 0, 0.0975, 0.25], ["Cr", "4c", 0, 0.8326, 0.25], ["Zr", "8f", 0, 0.3682, 0.0436], ["N", "4a", 0, 0, 0], ["N", "4c", 0, 0.4232, 0.25], ["N", "8f", 0, 0.2641, 0.6179]]}}, "notes_on_the_results": {"notes": ["Through its 8 N, Ca shares faces with 2 Ca, edges with 3 Cr and 10 Zr, and corners with 2 Ca, 2 Cr and 4 Zr. Through its 4 N, Cr shares edges with 3 Ca and 4 Zr, and corners with 2 Ca, 2 Cr (Cr–N–Cr 115°) and 2 Zr. Through its 6 N, Zr shares edges with 5 Ca, 2 Cr and 5 Zr, and corners with 2 Ca, 1 Cr and 3 Zr (Zr–N–Zr 149 to 180°).", "The formation energy is relative to fcc Ca, antiferromagnetic bcc Cr, ω-Zr (lower in r²SCAN than its usual form) and N₂ molecules.", "It has no gap, as the valence and conduction bands overlap, by at least 0.54 eV.", "Without a U, r²SCAN may turn an insulating nitride with moments into a metal: in our tests HSE06 opened a gap of over 0.3 eV in 12 of 40 such metals."]}, "run_times": {"relaxation_and_ground_state": ["The learned potential PET-OMat, first guess at the structure, which DFT may not use (16 atoms): 8 s on 4 vCPUs (Intel Xeon).", "r²SCAN single point, 2 runs (16 atoms): 17 s (240 k-points, light settings) and 20 s (48 k-points, spin-polarised) on 4 vCPUs (Intel Xeon).", "r²SCAN single point, 23 runs (spin-polarised): from 8 s (16 atoms, 240 k-points, light settings) to 78 s (64 atoms, 72 k-points, light settings) on 16 vCPUs, summing to 11 min.", "r²SCAN relaxation, 3 runs (spin-polarised): from 24 s (32 atoms, 108 k-points, 5 steps) to 46 s (16 atoms, 192 k-points, 6 steps) on 16 vCPUs, summing to 99 s.", "r²SCAN single point with band energies, 3 runs (16 atoms, 576 k-points, spin-polarised): from 28 s (bands at 18 k-points) to 62 s (bands at 206 k-points) on 16 vCPUs (AMD EPYC), summing to 2.3 min.", "Together these used 4.0 vCPU-hours."]}}